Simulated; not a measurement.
{"formula": "TaNb6Sn", "space_group": "Pm-3", "property": "orbital make-up of the electronic states", "method": {"name": "r²SCAN, with Löwdin's projections of the states", "program": "our DFT code", "known_error": "In our tests on 61 crystals, our DFT code and VASP agreed within 0.05 eV on a centre and 1 point on a share nine times in ten, but another choice of orbitals often changes a share by 10 to 60% of itself, and typically moves a centre by 0.1 eV, or by 0.3 for an early metal's d and 0.7 for a metal's p."}, "notes": ["Our DFT code projects the states on free atoms' orbitals, made orthogonal by Löwdin's method, and our own script averages over energy, so counts and shares are approximate.", "A shell's centre is the mean energy of the middle 80% of its filled states, over all its element's atoms, and its marks are the means around their 10% and 90% points. Its count includes its share of the bonds, so a formally empty shell has one too.", "Energies are from the Fermi level, and states are counted down to −17 eV. A shell may have gaps between its marks, so its centre is a mean and needn't be a level. Weight in a distant band can pull a mark far out, and the centre too.", "Densities of states are of both spins, and are converged to about 5%, except beside narrow peaks and in dips. Those at the Fermi level are averaged over about 0.1 eV, so beside a steep edge they take in its tail.", "The rest of the states lies in shells that aren't named, such as most elements' outer s, or in no orbital, as between the atoms. Most metals' empty p shells aren't projected on, so their neighbours' counts and shares take in part of that weight.", "These states are calculated without spin–orbit coupling, which would split Sn 5p and Ta 5d."], "values": {"filled_shells": {"Ta 5d": {"electrons_per_atom": 3.8, "centre_eV": -1.86, "lower_mark_eV": -3.4, "upper_mark_eV": -0.4}, "Nb 4d": {"electrons_per_atom": 4.3, "centre_eV": -1.83, "lower_mark_eV": -3.8, "upper_mark_eV": -0.4}, "Sn 5s": {"electrons_per_atom": 1.2, "centre_eV": -8.45, "lower_mark_eV": -8.9, "upper_mark_eV": -5.5}, "Sn 5p": {"electrons_per_atom": 2.9, "centre_eV": -3.23, "lower_mark_eV": -4.7, "upper_mark_eV": -1.3}}, "states_at_the_fermi_level_per_eV_per_atom": 0.83, "mean_states_per_eV_per_atom_in_ranges_from_the_fermi_level": {"−1.5 to 0 eV": 1.14, "−0.3 to 0 eV": 0.79, "0 to 0.3 eV": 0.59, "0 to 1.5 eV": 0.66}, "shares_at_the_fermi_level_percent": {"Nb 4d": 80, "Ta 5d": 10, "Sn 5p": 1, "the rest": 9}, "states_at_the_fermi_level_per_eV_per_atom_of_its_element": {"Ta 5d": 0.65, "Nb 4d": 0.88, "Sn 5s": 0.016, "Sn 5p": 0.067}}, "structure": {"cell": {"a": 5.288}, "sites": [["Ta", "1a", 0, 0, 0], ["Nb", "6f", 0.2426, 0, 0.5], ["Sn", "1b", 0.5, 0.5, 0.5]], "relaxed_in": "r²SCAN", "starting_structure": "a calculated one from the Open Quantum Materials Database"}, "ground_state": {"method": "r²SCAN", "program": "our DFT code", "energy_above_hull_meV_per_atom": 0, "magnetic_order": "none"}, "notes_on_the_results": {"notes": ["Within 1.5 eV of the Fermi level the density of states, per eV and atom and averaged over about 0.1 eV, is highest (1.52) at −0.95 eV. It stays above half of that from −2.58 to −0.18 eV, which reaches beyond those 1.5 eV. Within 1.5 eV of the Fermi level it is lowest (0.48) at +0.20 eV."]}, "run_times": {"this_property": ["Our DFT code, r²SCAN single point with density of states (8 atoms, 7×7×7 k-mesh, 13×13×13 k-mesh for the density of states): 24 s on 4 vCPUs (AMD EPYC)."]}}